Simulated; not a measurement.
{"material": "amorphous Hf₃₃Al₂₄La₂₃Y₂₀ oxynitride with 35% N", "family": "amorphous high-κ oxides", "design": {"base": "Hf", "second": "La", "second_percent": 23, "third": "Y", "third_percent": 20, "fourth": "Al", "fourth_percent": 24, "nitrogen": 35}, "nominal_atomic_percent": {"Al": 9.93, "Hf": 13.65, "La": 9.52, "N": 20.52, "O": 38.11, "Y": 8.27}, "method": "One cell of this glass, which learned potentials quenched from the melt and DFT then relaxed. One cell's values scatter about the glass's. Springs kept the hot anions from pairing. So fast a quench leaves more disorder than a real glass has, and the composition may really crystallise or unmix. VASP then calculated the cells in r²SCAN+rVV10 at one k-point, without spin. A cell counts as relaxed if no force is over 0.15 eV/Å. A learned potential proposes how the ions follow a strain or a field, and directions in which it slides are pinned. That can leave one cell's modulus a fifth too high. The moduli are Voigt's averages, an upper bound. Neighbours are counted within 1.32 times the cation's usual distance to its three nearest anions, and their means are over the cations. The mean bond length averages each kind of bond's median. The formation energy is from the elements' crystals and molecules, whose runs had their own cutoff and k-meshes, with no correction. The electrons' responses are plain r²SCAN's. The spectrum is of independent electrons on a finer mesh, with the empty bands raised by HSE06's shift. Tauc's line is fitted where α is 30,000 to 200,000 per cm, and no gap is given where it ends well below the cells' lowest transitions. The index is at 633 nm, from ε∞ in a finite field, with that spectrum's dispersion.", "check_against_measurements": {"summary": "Against measurements on dense films and bulk glasses of oxides and oxynitrides, this method's mean error, and its root-mean-square error in a change, were: density 1% low and 5% (45 cases); Young's modulus 18% low and 21% (29 cases); index 1% high and 3% (34 cases); dielectric constant κ 3% low and 37% (76 cases); Tauc gap 13% low and 23% (31 cases, and 1 with no value). Over amorphous materials of all sorts, they were 1% high and 2% for 50 bond lengths, and 1% high and 13% for 53 coordination numbers. No formation energy or thermal conductivity was compared.", "properties": {"density": {"bar": "met", "least_change_taken_as_resolved": "12%"}, "Young's modulus": {"bar": "missed, with an error in a change of 21% (23% among films), against a bar of 11% and 64% for predicting no change", "least_change_taken_as_resolved": "26%"}, "refractive index": {"bar": "missed, with an error in a change of 4.1% among films, against a bar of 3.5% and 19% for predicting no change", "least_change_taken_as_resolved": "7%"}, "dielectric constant κ": {"bar": "missed, with an error in a change of 37% (45% among films), against a bar of 15% and 90% for predicting no change", "least_change_taken_as_resolved": "57%"}, "Tauc gap": {"bar": "missed, with an error in a change of 23%, against a bar of 9% and 39% for predicting no change", "least_change_taken_as_resolved": "26%"}, "mean bond length": {"bar": "missed, with an error in a change of 2.7% among films, against a bar of 2% and 22% for predicting no change", "least_change_taken_as_resolved": "4%"}, "mean coordination number": {"bar": "missed, with an error in a change of 13% (15% among films), against a bar of 10% and 69% for predicting no change", "least_change_taken_as_resolved": "17%"}}}, "atoms_in_the_cell": {"Al": 9, "Hf": 14, "La": 9, "N": 20, "O": 37, "Y": 8}, "density_g_per_cm3": 6.759, "youngs_modulus_gpa": 121.391, "mean_coordination": 5.6, "mean_bond_length_angstrom": 2.241, "formation_energy_ev_per_atom": -2.907, "static_dielectric_constant": 19.953, "refractive_index": 2.208, "tauc_gap_ev": 3.657, "bulk_modulus_gpa": 109.45, "shear_modulus_gpa": 46.151, "electronic_dielectric_constant": 4.646, "hse06_gap_between_levels_at_gamma_ev": 3.723, "failures": [], "structure_from_the_learned_potential": {"cubic_cell_side_angstrom": 11.13, "positions_angstrom": {"Al": [[1.044, 2.196, 10.647], [4.138, 7.875, 9.932], [3.273, 8.233, 1.68], [9.402, 9.975, 8.173], [10.581, 1.524, 6.727], [7.904, 0.646, 4.842], [7.529, 10.727, 10.681], [0.549, 10.58, 8.89], [7.779, 8.756, 4.043]], "Hf": [[2.355, 11.035, 3.52], [3.438, 7.488, 4.32], [10.739, 10.225, 5.107], [0.886, 7.82, 10.695], [9.193, 7.744, 10.456], [9.551, 4.613, 0.318], [2.984, 2.324, 1.408], [8.558, 7.142, 6.757], [4.567, 4.807, 2.586], [5.512, 2.149, 4.537], [9.398, 1.86, 9.586], [11.005, 8.426, 2.55], [8.121, 3.36, 6.264], [10.993, 6.104, 5.149]], "La": [[2.805, 0.628, 6.679], [1.75, 8.116, 7.19], [2.346, 3.929, 5.885], [5.537, 10.644, 2.484], [5.374, 5.674, 6.303], [6.942, 5.329, 9.507], [5.868, 9.472, 7.04], [0.996, 5.276, 1.928], [6.868, 2.44, 0.999]], "N": [[8.329, 3.395, 10.393], [4.767, 2.766, 2.642], [10.748, 8.93, 9.191], [5.971, 0.317, 0.178], [0.088, 0.753, 10.064], [0.453, 10.399, 3.057], [2.902, 2.221, 10.472], [9.533, 3.946, 2.224], [4.116, 7.875, 6.118], [0.889, 2.16, 1.437], [3.074, 4.512, 1.239], [9.283, 5.216, 5.873], [11.001, 6.142, 10.78], [8.233, 6.228, 0.287], [1.594, 7.65, 1.532], [6.967, 1.667, 6.065], [10.742, 10.882, 7.253], [9.787, 1.058, 4.979], [9.538, 2.706, 7.683], [10.304, 8.85, 0.769]], "O": [[4.091, 8.888, 0.308], [6.679, 6.992, 7.566], [1.677, 10.101, 5.432], [7.548, 7.223, 4.887], [3.259, 0.287, 1.726], [9.114, 6.413, 8.626], [3.449, 9.212, 3.171], [6.748, 4.081, 4.677], [10.499, 7.919, 6.114], [4.7, 0.504, 8.089], [4.346, 0.383, 4.511], [8.258, 9.096, 7.239], [5.009, 6.441, 10.436], [3.985, 4.522, 7.889], [7.058, 1.224, 3.34], [8.706, 0.721, 0.416], [6.425, 5.266, 2.039], [6.87, 4.142, 7.508], [4.847, 9.109, 8.987], [0.954, 5.646, 6.942], [1.546, 7.293, 4.665], [11.015, 3.445, 10.078], [4.269, 2.64, 6.071], [3.826, 5.416, 4.407], [7.153, 10.155, 4.875], [1.066, 2.279, 6.871], [7.58, 8.933, 10.678], [6.923, 8.703, 2.532], [0.732, 4.424, 4.211], [4.376, 7.016, 2.367], [2.233, 10.293, 8.558], [9.486, 9.141, 3.927], [2.502, 7.362, 9.48], [1.891, 1.721, 4.23], [8.369, 0.025, 9.094], [5.528, 3.506, 10.092], [10.306, 6.596, 3.264]], "Y": [[10.998, 2.476, 3.438], [10.666, 0.034, 0.99], [6.34, 7.313, 1.021], [10.588, 4.775, 8.3], [8.193, 5.339, 3.439], [3.62, 4.474, 10.095], [4.078, 11.006, 10.142], [5.429, 2.516, 7.995]]}}, "structure_relaxed_by_dft": {"cubic_cell_side_angstrom": 11.106, "positions_angstrom": {"Al": [[1.046, 2.181, 10.616], [4.155, 7.87, 9.895], [3.274, 8.199, 1.669], [9.385, 9.958, 8.15], [10.54, 1.512, 6.715], [7.881, 0.629, 4.835], [7.501, 10.724, 10.643], [0.544, 10.528, 8.904], [7.74, 8.729, 4.03]], "Hf": [[2.361, 11.006, 3.542], [3.428, 7.461, 4.298], [10.702, 10.155, 5.116], [0.904, 7.795, 10.648], [9.18, 7.761, 10.44], [9.554, 4.603, 0.333], [2.985, 2.313, 1.381], [8.54, 7.147, 6.751], [4.588, 4.775, 2.598], [5.471, 2.111, 4.544], [9.385, 1.861, 9.578], [10.986, 8.403, 2.55], [8.101, 3.335, 6.219], [10.965, 6.097, 5.126]], "La": [[2.749, 0.625, 6.706], [1.748, 8.09, 7.17], [2.343, 3.941, 5.899], [5.515, 10.619, 2.46], [5.401, 5.665, 6.271], [6.944, 5.316, 9.481], [5.847, 9.494, 7.004], [1.055, 5.273, 1.949], [6.87, 2.47, 1.028]], "N": [[8.317, 3.41, 10.373], [4.767, 2.725, 2.642], [10.718, 8.873, 9.149], [5.951, 0.358, 0.166], [0.082, 0.726, 10.072], [0.447, 10.363, 3.08], [2.897, 2.211, 10.42], [9.486, 3.909, 2.237], [4.071, 7.87, 6.107], [0.896, 2.181, 1.434], [3.104, 4.491, 1.241], [9.253, 5.221, 5.888], [11.022, 6.101, 10.723], [8.253, 6.233, 0.315], [1.592, 7.61, 1.516], [6.93, 1.641, 6.061], [10.748, 10.858, 7.257], [9.751, 1.036, 4.992], [9.487, 2.686, 7.668], [10.33, 8.858, 0.75]], "O": [[4.097, 8.864, 0.305], [6.675, 6.992, 7.554], [1.678, 10.072, 5.432], [7.506, 7.203, 4.882], [3.239, 0.273, 1.723], [9.098, 6.417, 8.606], [3.454, 9.184, 3.154], [6.714, 4.075, 4.663], [10.484, 7.951, 6.06], [4.677, 0.494, 8.049], [4.323, 0.347, 4.529], [8.254, 9.112, 7.173], [5.022, 6.432, 10.399], [3.985, 4.555, 7.856], [7.045, 1.211, 3.332], [8.675, 0.735, 0.407], [6.43, 5.222, 2.003], [6.863, 4.113, 7.484], [4.874, 9.111, 8.972], [0.938, 5.663, 6.926], [1.519, 7.282, 4.593], [10.979, 3.411, 10.05], [4.248, 2.625, 6.081], [3.797, 5.388, 4.398], [7.108, 10.127, 4.852], [1.035, 2.307, 6.865], [7.565, 8.931, 10.658], [6.881, 8.683, 2.522], [0.714, 4.423, 4.214], [4.376, 6.971, 2.356], [2.233, 10.244, 8.596], [9.435, 9.131, 3.888], [2.529, 7.343, 9.449], [1.894, 1.721, 4.241], [8.345, 0.028, 9.063], [5.512, 3.517, 10.063], [10.242, 6.584, 3.252]], "Y": [[10.97, 2.471, 3.448], [10.62, 0.057, 1.024], [6.324, 7.292, 1.013], [10.547, 4.754, 8.266], [8.183, 5.349, 3.42], [3.612, 4.495, 10.057], [4.064, 10.978, 10.116], [5.426, 2.506, 7.999]]}}, "run_times": ["melt and quench on the learned potential PET-MAD-S 1.6 (with VASP's single points, to correct its pressure), 6 runs (97 to 104 atoms): 6,064 to 10,354 s each on 4 vCPUs (AMD EPYC).", "r²SCAN+rVV10 relaxation in VASP, 6 runs (97 to 104 atoms): 412 to 1,745 s each on 16 vCPUs (AMD EPYC, Intel Xeon).", "r²SCAN response to a field in VASP, 4 runs (97 to 104 atoms): 1,541 to 4,096 s each on 16 vCPUs (AMD EPYC, Intel Xeon).", "r²SCAN+rVV10 force constants in VASP, 4 runs (97 to 104 atoms): 954 to 1,669 s each on 16 vCPUs (AMD EPYC).", "r²SCAN+rVV10 elastic constants in VASP, 6 runs (97 to 104 atoms): 1,031 to 1,891 s each on 16 vCPUs (AMD EPYC, Intel Xeon).", "HSE06 levels in VASP, 4 runs (97 to 104 atoms): 275 to 507 s each on 16 vCPUs (AMD EPYC, Intel Xeon).", "r²SCAN optical spectrum in VASP, 4 runs (97 to 104 atoms): 1,121 to 1,322 s each on 16 vCPUs (AMD EPYC, Intel Xeon)."]}